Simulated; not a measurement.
{"step": "MoBr4* → MoBr3* + Br*", "face": "β-Mo₂N(001)", "about": "Part of a network of reactions for the thermal atomic layer deposition of Mo2N on itself. The slab was cut from the crystal at rev-vdW-DF2's lattice (a = 4.244, c = 7.987 Å), and is 10.3 Å thick, with its lowest 67% of atoms held and Mo and N outermost. In rev-vdW-DF2 it had the lowest surface energy of 12 endings with the film's own formula, of 8 low-index faces that aren't polar, each in its smallest cell. In rev-vdW-DF2's tests of this slab with Cl, CO and an adatom, a finer k-mesh than the energies' moved an energy of adsorption by up to 0.03 eV (1.3%), a wider cell (where the site was the same) by 0.01 eV (0.4%), and more held layers by 0.01 eV (0.6%), where the percentages are of those energies' mean size. In rev-vdW-DF2 3.5% of the bulk crystal's phonon modes are imaginary, down to 125i cm⁻¹, so it may distort, though this slab didn't. By that functional's static energies this ending would take up more N wherever the film is stable, so a lone fragment here binds to a face that would probably be partly covered. Vibrations are taken on a rigid slab, so by the reduced mass the stretch of a bond to one of its N, other than H's, can be a quarter or more too low. The film is taken to be this form of the crystal, though it may grow in another, or be amorphous.", "method": "Plane-wave PAW DFT in our DFT code. rev-vdW-DF2 made the structures and vibrations, from starts that learned potentials proposed, and r²SCAN+rVV10, optB88-vdW and RPBE are single points on those structures. optB88-vdW is close kin to rev-vdW-DF2, so their agreement shows little, and RPBE has no dispersion, so it binds large fragments too weakly. A star marks what is adsorbed. Each fragment is alone in its cell on a clean face, where a film that grows is crowded and rough. Energies are electronic, with no zero-point energy unless they say so. The slab is Mo72N36, with its lowest 72 atoms held, in a cell of 1.08 nm² by 25 Å, with a dipole correction. Its k-mesh is 2×2 shifted for structures and 3×3 shifted for energies, which are extrapolated from a Gaussian smearing of 0.2 eV. Each energy had a search for lower electronic states. rev-vdW-DF2's also tested for a magnet, and the other methods have spin only where it found one. Wavenumbers are with the slab held still, so by the reduced mass the stretch of a bond to one of its atoms is too low, by up to about half where that atom is much the lighter. Reactants and products are each at their lowest found, and apart, from runs that aren't among those timed here. For a metal complex that any cycle doses, a whole silane, H2, O2, O3 and N2O, that is only among the forms in which it lands from the gas. Free molecules and solids were relaxed in rev-vdW-DF2 too, in cells and meshes of their own, and each method has one cutoff for them and the slab. Atoms count as bonded within 1.22 times the sum of their covalent radii plus 0.1 Å, and hollows of different stacking aren't told apart.", "search": "The learned potential PET-MAD began 18 scans and 40 guesses with the bonds half made, and refined the lowest, which it also tried at 24 other places. Another learned potential climbed from 32 copies of the lowest tops. DFT tried 4 of the lowest paths, and a lower one may exist. Moves between sites and conformers are taken to be faster than the step. One calculator jumped between all these structures, which is the likely cause of any warning on its trajectory's energy.", "known_errors": ["Against 15 barriers of small molecules on Ru, Rh, Ir and NiAl, derived from measurements (three are those of functionals that match molecular beams, one of them RPBE), the mean absolute error was 0.41 eV (46% of the mean size) in rev-vdW-DF2, 0.50 (55%) in r²SCAN+rVV10, 0.35 (39%) in optB88-vdW and 0.16 (18%) in RPBE. On average rev-vdW-DF2 put the 7 from the gas 0.56 eV (77%) too low, the 5 splittings on the surface 0.29 eV (31%) too low and the 3 recombinations 0.28 eV (22%) too high. In rev-vdW-DF2, 29 differences between them of over 0.2 eV (0.87 on average) were 58% off, and 86% had the right sign. So rev-vdW-DF2 missed our pass mark (0.2 eV and 25%, with differences under 50% off and 85% right in sign). RPBE met it. Trends between faces are barely tested. No measured case had a halogen, a precursor or a large ligand, or was on Mo or a silicide.", "In all 26 whole reactions that were checked against tabulated enthalpies (of metal halides, carbonyls and RuO₄), all four methods put the way from the gaseous precursor to the film too far uphill, by a mean 1.6 to 1.9 eV a molecule (47% to 57% of the mean size). Their spread doesn't show this error, and how it's shared among the steps is unknown.", "A random 162 steps were searched again on PET-MAD alone, about three times as hard and from another seed. In rev-vdW-DF2 its top was over 0.1 eV lower (about 14% of a typical barrier) in 24, and that much higher in 11. Only 10 of the lower ones were converged saddles that lead to the products, and those were at most 0.5 eV lower.", "As a test of the program alone, VASP made r²SCAN+rVV10 single points on the same structures for 1099 steps of smaller fragments without spin. Its barriers differed from our DFT code's by a mean 0.004 eV (0.6% of their mean size), and by at most 0.03."], "outcome": "The top is a saddle that was converged on DFT's forces, with a negative curvature along its mode. DFT relaxations from its two sides gave the structures before and after it. Those could stop at 0.05 eV/Å, so either may be a shelf and no true minimum.", "top_above_the_reactants_eV": {"rev-vdW-DF2": 0.46, "r²SCAN+rVV10": 0.79, "optB88-vdW": 0.57, "RPBE": 0.72, "range": "0.33 eV, 52% of their mean size (0.33 eV without RPBE)"}, "top_above_the_free_molecule_eV": {"rev-vdW-DF2": -5.62, "r²SCAN+rVV10": -5.9, "optB88-vdW": -5.63, "RPBE": -3.23, "range": "2.67 eV, 52% of their mean size (0.28 eV without RPBE)", "signs": "agree"}, "rates": {"about": "By transition-state theory, at kT/h over the highest in free energy of the top and the two sides, with no tunnelling, diffusion or count of equivalent paths. Where two fragments meet, a constant is per site, and is to be multiplied by both coverages. The adsorbate's atoms vibrate harmonically on a rigid slab, with imaginary modes and those under 50 cm⁻¹ raised to that, which understates the entropy of what is loosely bound.", "°C": [200, 300, 400], "forward": {"rev-vdW-DF2_zero_point_change_to_the_top_eV": -0.02, "rev-vdW-DF2_prefactor_over_the_top_at_300_°C_per_s": "5.8e+12", "log10_rate_constant_per_s": {"rev-vdW-DF2": [8.0, 8.9, 9.5], "r²SCAN+rVV10": [4.5, 5.9, 7.0], "optB88-vdW": [6.8, 7.9, 8.6], "RPBE": [5.3, 6.6, 7.5], "range": [3.5, 3.0, 2.5], "range_without_RPBE": [3.5, 3.0, 2.5]}}, "from_the_gas": {"about": "Of an ideal gas that is trapped at every collision, and then either leaves or takes this step, on 15 sites a nm².", "collisions_per_site_and_s_at_10_Pa": [4000.0, 3600.0, 3300.0], "log10_chance_per_collision": {"rev-vdW-DF2": [0.0, 0.0, 0.0], "r²SCAN+rVV10": [0.0, 0.0, 0.0], "optB88-vdW": [0.0, 0.0, 0.0], "RPBE": [0.0, 0.0, 0.0], "range": [0.0, 0.0, 0.0], "range_without_RPBE": [0.0, 0.0, 0.0]}}}, "in_rev-vdW-DF2": {"apart": {"MoBr4*": "Mo to 1 Mo; Br to 1 Mo (×4)", "Br*": "Br to 4 Mo"}, "along_the_path": {"before": {"eV_against_the_top_on_the_structures_mesh": -0.05, "parting_Mo1–Br2_Å": 2.66, "bonded": "Mo to 3 Mo and 1 N; Br to 1 Mo (×4)"}, "top": {"eV_against_the_top_on_the_structures_mesh": 0.0, "parting_Mo1–Br2_Å": 2.85, "bonded": "Mo to 3 Mo and 1 N; Br to 1 Mo (×4)"}, "after": {"eV_against_the_top_on_the_structures_mesh": -0.28, "parting_Mo1–Br2_Å": 3.91, "bonded": "Mo to 3 Mo and 1 N; Br to 4 Mo; Br to 2 Mo; Br to 1 Mo (×2)"}}, "at_the_top": {"bonds_to_the_slab_Å": {"Mo1–N(s)": [2.12], "Mo1–Mo(s)": [2.26, 3.0, 3.15], "Br2–Mo(s)": [2.62], "Br3–Mo(s)": [2.72], "Br4–Mo(s)": [2.63], "Br5–Mo(s)": [2.71]}, "own_bonds_Å": {"Mo1–Br2": 2.85, "Mo1–Br3": 2.7, "Mo1–Br4": 2.65, "Mo1–Br5": 2.76}, "bader_charge_e": -1.12, "bader_charges_e": {"Mo1": 0.92, "Br2": -0.52, "Br3": -0.51, "Br4": -0.5, "Br5": -0.51}, "work_function_eV": {"clean": 4.15, "with_it": 4.63}, "d_band_centre_of_the_bonded_atoms_when_clean_eV": -0.33, "largest_move_of_a_slab_atom_Å": 0.26, "wavenumbers_cm-1": "29i 39 47 60 73 89 96 115 120 124 148 151 166 198 207", "structure_Å": "Mo1 0.00 0.00 1.58; Br2 -2.76 0.39 2.19; Br3 -0.39 -2.62 2.09; Br4 0.42 2.49 2.39; Br5 2.66 -0.24 2.25; Mo(s) 0.80 -0.66 -0.43; N(s) -0.85 1.01 -0.08; Mo(s) 0.77 2.48 -0.21; Mo(s) -2.33 -0.59 -0.21; Mo(s) 0.61 -3.58 -0.25; Mo(s) 3.71 -0.53 -0.22"}}, "notes": ["MoBr3* has no energy, as it relaxed to MoBr2* + Br*."], "doubts": ["Some of these results are doubtful; see the notes after them."], "notes_on_the_results": {"doubts": ["MoBr4* has a moment in r²SCAN+rVV10 that differs from rev-vdW-DF2's by over 2 μB, so that energy may include the slab's own magnetism.", "On PET-MAD the molecule broke as it landed in 89 of 112 tries, so it probably also has a faster way to split than this one."]}, "run_times": ["a search for a fragment's poses with the learned potential PET-MAD (113 atoms): 1,247 s on 16 vCPUs (AMD EPYC).", "a search for a step's saddles with the learned potential PET-MAD (113 atoms): 668 s on 16 vCPUs (AMD EPYC).", "rev-vdW-DF2 search for a saddle and its ends in our DFT code, with the learned potential PET-MAD choosing the steps, 2 runs (113 atoms): 916 to 3,539 s each on 16 vCPUs (AMD EPYC, Intel Xeon).", "rev-vdW-DF2 relaxation of a slab in our DFT code (108 atoms): 56 s on 16 vCPUs (AMD EPYC).", "rev-vdW-DF2 single point on a slab in our DFT code, with a search for lower electronic states, 2 runs (108 atoms): 35 to 473 s each on 16 vCPUs (AMD EPYC, Intel Xeon).", "r²SCAN+rVV10 single point on a slab in our DFT code, with a search for lower electronic states, 2 runs (108 to 113 atoms): 332 to 637 s each on 16 vCPUs (Intel Xeon).", "optB88-vdW single point on a slab in our DFT code, with a search for lower electronic states, 2 runs (108 to 113 atoms): 81 to 247 s each on 16 vCPUs (AMD EPYC, Intel Xeon).", "RPBE single point on a slab in our DFT code, with a search for lower electronic states, 2 runs (108 to 113 atoms): 83 to 180 s each on 16 vCPUs (Intel Xeon).", "searches for saddles and their ends with a learned potential, and not DFT (113 atoms): 22 s on one shared H100.", "rev-vdW-DF2 single point on a slab in our DFT code, with a search for lower electronic states (113 atoms): 245 s on 32 vCPUs (AMD EPYC).", "rev-vdW-DF2 force constants of an adsorbate by finite differences in our DFT code (113 atoms): 1,281 s on 16 vCPUs (AMD EPYC)."]}